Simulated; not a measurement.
{"material": "amorphous SiO₂/largely crystalline HfO₂ with an oxide layer of 75% Rb and 25% Nb", "family": "dipole layers between amorphous silica and largely crystalline hafnia", "design": {"dopant": "Nb", "codopant": "Rb", "share": 75}, "added_cations_1e14_per_cm2": {"Nb": 1.81, "Rb": 5.44}, "method": "Learned potentials made this structure. NEP89 quenched the two films, and PET-MAD relaxed them, and then, with every mass set to 25 u, melted the middle of the stack at 5000 K, held it at 3200 K for 4.5 ps, cooled it to 1400 K in 9 ps and then to 100 K, and relaxed it. r²SCAN at 500 eV (PAW, Γ point, dipole correction) then relaxed it for up to 12 steps, towards 0.12 eV/Å. Atoms tagged 0 stayed where the potentials put them, and those tagged 2 moved as one body. The undoped stacks' and crystalline oxides' values were calculated beforehand in the DFT code, with the same PAW files. A threshold shift is the vacuum step of a blank, which is the same stack with a layer of HfO₂, less this stack's.", "check_against_measurements": "This method missed its check: for six elements, differences between mean shifts were 0.32 V off, where 0.25 was allowed and predicting no change gives 0.44. That supports a large change's direction, and not its size. The other quantities are unchecked. No measured shift was compared for Nb. No measured shift was compared for Rb.", "limits": "There is no silicon channel, gate metal or fixed charge, and the layer was put at the interface by hand. The potentials have no explicit long-range electrostatics. PET-MAD's energies favour large dipoles more than r²SCAN's do, so it probably exaggerates differences between layers. The slab's free faces can set its gap. The melt's height is fixed by an assumed volume for each oxide, which the added thickness mostly repeats.", "note": "This is one small glass. Its step scatters from glass to glass by 0.6 to 1.2 V, depending on the layer, so only the mean of many is a prediction. A state's shares are as the DFT code divides it among the atoms, and another division would give other shares.", "zero_of_the_shifts": "The blank only adds HfO₂ to HfO₂, which should shift nothing, yet its vacuum step lies 0.26 ± 0.05 V from that of the stack with no layer, for an unknown cause. So the zero of these shifts is unsure by about that much, and those from the blank were mostly more negative than the measured ones.", "threshold_shift_of_all_cells_V": {"mean": -1.664, "standard_error": 0.115, "cells": 126, "mean_from_the_stack_with_no_layer": -1.396}, "r2SCAN": {"vacuum_step_hafnia_less_silica_eV": 0.516, "slab_gap_eV": 3.544, "highest_filled_state_shares": {"Si": 0.0, "O": 0.94, "Hf": 0.06, "Rb": 0.0, "Nb": 0.0}, "lowest_empty_state_shares": {"Si": 0.2, "O": 0.68, "Hf": 0.0, "Rb": 0.09, "Nb": 0.03}, "threshold_shift_V": -2.21, "largest_force_left_eV_per_angstrom": 0.054, "dopants": {"Nb": {"effective_coordination_number": 4.04, "oxygen_bond_angstrom": 1.878, "share_of_its_oxygens_on_Si": 0.44, "share_of_its_oxygens_on_Hf": 0.33}, "Rb": {"effective_coordination_number": 5.61, "oxygen_bond_angstrom": 2.926, "share_of_its_oxygens_on_Si": 0.67, "share_of_its_oxygens_on_Hf": 0.37}}, "Si_O_Si_bridges": 45, "oxygens_on_one_Si": 7, "O_O_bonds": 0}, "structure_from_the_learned_potentials": {"cell_angstrom": [10.5, 10.5, 30.0], "elements": "Si O O O O O Si O O O O O Si Si O Si O O O Si O O O Si O Si Si Si O O Si Si O Si Si Si O O O Si Si O Si O O Si O O O O O Si O Si O O O O Si O Si O Si O O O O O O O O O O O O O O O Hf Hf O O O O O Hf Hf Hf Hf O O O O O O O Hf O Hf Hf O Hf O Hf Hf O O O O O Hf O O O O O O Hf O O O Hf O O Hf Hf O Hf O O Hf O Hf Hf O Hf O O O O O O Hf Hf O Rb Rb O Rb O O O Nb Nb Rb O Rb O Rb O", "tags": "1101111100111111100001001000011101100010000010000010101010100010111001111112221212212121112122112122222122211121121221121211111222122122111222111111111111111111", "positions_angstrom": [[0.256, 1.834, 11.781], [1.429, 5.458, 13.165], [5.498, 1.942, 7.983], [6.256, 5.018, 13.425], [9.333, 1.121, 12.17], [3.707, 7.756, 10.272], [2.534, 6.754, 9.673], [0.794, 4.113, 15.415], [8.62, 5.064, 6.883], [3.021, 6.167, 8.189], [4.206, 1.431, 12.586], [8.218, 3.354, 10.943], [5.141, 8.256, 10.878], [8.016, 2.151, 12.063], [5.646, 5.23, 19.714], [8.421, 6.749, 15.063], [5.766, 7.067, 11.793], [2.45, 4.68, 5.98], [6.457, 4.384, 8.212], [3.416, 8.642, 6.444], [3.221, 0.674, 7.623], [8.338, 5.647, 9.393], [1.993, 8.897, 7.24], [6.089, 3.212, 7.161], [9.91, 5.525, 17.281], [8.752, 9.887, 7.505], [2.376, 6.126, 6.674], [6.188, 8.374, 7.995], [5.011, 3.895, 6.157], [3.713, 1.573, 10.086], [1.317, 4.58, 11.781], [5.557, 0.477, 12.571], [9.232, 0.253, 6.206], [8.833, 4.888, 10.764], [0.652, 5.508, 14.635], [0.744, 7.982, 7.767], [3.233, 3.182, 7.976], [9.786, 8.64, 7.678], [1.149, 7.614, 9.326], [7.53, 5.58, 7.999], [8.826, 3.444, 6.784], [0.48, 1.343, 7.823], [0.002, 1.269, 6.264], [3.533, 9.895, 5.414], [2.294, 5.62, 10.759], [3.462, 3.5, 6.376], [7.404, 2.807, 6.313], [4.726, 8.61, 7.377], [8.807, 0.345, 8.824], [3.287, 2.171, 5.47], [8.128, 5.893, 11.82], [3.953, 1.818, 8.525], [1.671, 0.996, 11.946], [2.821, 0.724, 6.017], [2.656, 3.423, 11.641], [9.991, 2.781, 5.856], [6.708, 1.256, 11.679], [9.069, 2.975, 8.326], [6.872, 6.325, 12.769], [6.768, 6.92, 7.577], [9.789, 1.638, 8.883], [0.836, 6.633, 6.836], [3.029, 1.858, 11.556], [7.237, 9.408, 7.331], [5.093, 9.609, 11.776], [0.115, 1.969, 10.185], [0.386, 3.256, 12.474], [3.229, 7.18, 5.763], [1.272, 0.677, 5.502], [10.431, 5.016, 10.86], [3.626, 3.326, 18.624], [6.14, 8.524, 9.61], [1.018, 7.014, 19.123], [9.253, 5.472, 20.818], [5.835, 2.254, 20.378], [9.906, 5.453, 24.537], [1.849, 5.459, 24.576], [7.417, 3.711, 22.768], [2.087, 2.114, 18.891], [0.701, 0.204, 24.157], [8.677, 1.913, 20.975], [9.943, 3.703, 22.58], [1.85, 8.953, 24.576], [9.146, 7.912, 18.6], [4.65, 5.465, 24.518], [9.96, 0.137, 20.514], [3.281, 8.958, 23.042], [9.955, 3.584, 20.371], [2.304, 8.733, 19.081], [3.722, 8.968, 20.872], [4.652, 1.964, 24.52], [6.681, 9.557, 16.811], [9.943, 7.205, 22.58], [4.692, 7.21, 22.56], [8.812, 3.204, 18.75], [1.059, 1.987, 17.217], [8.534, 5.461, 23.064], [1.259, 6.731, 15.507], [8.533, 1.961, 23.064], [0.701, 7.206, 24.159], [7.419, 7.213, 22.769], [5.942, 0.213, 24.152], [4.651, 8.962, 24.516], [0.134, 7.328, 17.204], [0.702, 3.705, 24.159], [2.163, 0.205, 22.758], [4.691, 3.708, 22.564], [0.792, 9.153, 20.446], [7.395, 5.667, 15.76], [0.857, 3.894, 19.016], [5.943, 3.712, 24.151], [9.102, 7.927, 15.888], [3.074, 0.228, 18.999], [7.091, 5.463, 24.581], [3.338, 1.987, 20.943], [2.165, 3.708, 22.762], [9.906, 8.961, 24.536], [7.455, 9.039, 18.671], [8.63, 3.112, 15.978], [1.852, 1.954, 24.576], [8.718, 8.956, 20.954], [5.943, 7.213, 24.148], [3.417, 5.463, 20.993], [0.663, 1.731, 20.327], [4.781, 6.968, 20.312], [10.262, 3.636, 17.168], [8.78, 0.226, 18.848], [3.282, 1.958, 23.044], [7.093, 1.964, 24.586], [7.415, 0.214, 22.77], [4.486, 3.807, 20.367], [7.09, 8.964, 24.582], [3.281, 5.46, 23.044], [4.531, 0.374, 20.44], [2.162, 7.208, 22.757], [8.533, 8.964, 23.063], [6.451, 7.776, 19.682], [3.777, 7.456, 18.665], [5.803, 2.895, 15.363], [4.69, 0.211, 22.563], [9.91, 1.955, 24.533], [9.941, 0.201, 22.577], [9.982, 7.347, 20.374], [7.397, 1.781, 19.258], [9.56, 5.836, 14.288], [9.657, 8.286, 11.465], [2.921, 2.582, 15.074], [4.209, 0.481, 16.284], [3.413, 8.446, 15.486], [6.275, 10.454, 19.557], [7.509, 7.398, 13.811], [7.891, 2.834, 13.467], [7.275, 3.854, 14.962], [5.932, 0.65, 16.075], [9.771, 0.2, 16.027], [6.632, 1.724, 17.43], [5.11, 4.39, 10.787], [1.404, 8.956, 17.33], [4.778, 5.33, 17.107], [6.072, 0.243, 14.063]]}, "structure_after_r2SCAN": {"cell_angstrom": [10.5, 10.5, 30.0], "elements": "Si O O O O O Si O O O O O Si Si O Si O O O Si O O O Si O Si Si Si O O Si Si O Si Si Si O O O Si Si O Si O O Si O O O O O Si O Si O O O O Si O Si O Si O O O O O O O O O O O O O O O Hf Hf O O O O O Hf Hf Hf Hf O O O O O O O Hf O Hf Hf O Hf O Hf Hf O O O O O Hf O O O O O O Hf O O O Hf O O Hf Hf O Hf O O Hf O Hf Hf O Hf O O O O O O Hf Hf O Rb Rb O Rb O O O Nb Nb Rb O Rb O Rb O", "tags": "1101111100111111100001001000011101100010000010000010101010100010111001111112221212212121112122112122222122211121121221121211111222122122111222111111111111111111", "positions_angstrom": [[0.207, 1.891, 11.79], [1.274, 5.54, 13.238], [5.498, 1.942, 7.983], [6.224, 5.074, 13.287], [9.283, 1.204, 12.186], [3.665, 7.849, 10.233], [2.525, 6.787, 9.682], [0.499, 4.268, 15.508], [8.62, 5.064, 6.883], [3.021, 6.167, 8.189], [4.149, 1.498, 12.585], [8.183, 3.447, 10.988], [5.102, 8.34, 10.854], [7.971, 2.235, 12.105], [5.208, 5.568, 19.871], [8.204, 6.877, 15.056], [5.687, 7.104, 11.714], [2.45, 4.68, 5.98], [6.457, 4.384, 8.212], [3.416, 8.642, 6.444], [3.221, 0.674, 7.623], [8.348, 5.652, 9.371], [1.993, 8.897, 7.24], [6.089, 3.212, 7.161], [9.537, 5.773, 17.19], [8.752, 9.887, 7.505], [2.376, 6.126, 6.674], [6.188, 8.374, 7.995], [5.011, 3.895, 6.157], [3.663, 1.624, 10.084], [1.266, 4.643, 11.844], [5.508, 0.555, 12.599], [9.232, 0.253, 6.206], [8.811, 4.969, 10.783], [0.441, 5.649, 14.71], [0.744, 7.982, 7.767], [3.233, 3.182, 7.976], [9.786, 8.64, 7.678], [1.138, 7.614, 9.315], [7.53, 5.58, 7.999], [8.826, 3.444, 6.784], [0.48, 1.343, 7.823], [0.002, 1.269, 6.264], [3.533, 9.895, 5.414], [2.271, 5.717, 10.834], [3.462, 3.5, 6.376], [7.404, 2.807, 6.313], [4.726, 8.61, 7.377], [8.807, 0.345, 8.824], [3.287, 2.171, 5.47], [8.117, 6.041, 11.774], [3.953, 1.818, 8.525], [1.622, 1.048, 11.946], [2.821, 0.724, 6.017], [2.599, 3.485, 11.646], [9.991, 2.781, 5.856], [6.654, 1.356, 11.71], [9.069, 2.975, 8.326], [6.819, 6.421, 12.687], [6.768, 6.92, 7.577], [9.789, 1.638, 8.883], [0.836, 6.633, 6.836], [2.975, 1.915, 11.564], [7.237, 9.408, 7.331], [5.078, 9.687, 11.76], [0.085, 2.006, 10.189], [0.35, 3.301, 12.503], [3.229, 7.18, 5.763], [1.272, 0.677, 5.502], [10.411, 5.071, 10.892], [3.152, 3.705, 18.702], [6.108, 8.578, 9.59], [0.575, 7.326, 19.211], [8.776, 5.834, 20.851], [5.338, 2.589, 20.42], [9.385, 5.815, 24.6], [1.328, 5.82, 24.64], [6.896, 4.072, 22.832], [1.645, 2.468, 19.04], [0.18, 0.565, 24.22], [8.159, 2.274, 21.03], [9.422, 4.064, 22.643], [1.329, 9.314, 24.64], [8.728, 8.187, 18.598], [4.13, 5.826, 24.581], [9.49, 0.52, 20.592], [2.76, 9.319, 23.105], [9.438, 3.936, 20.436], [1.852, 9.078, 19.156], [3.232, 9.311, 20.925], [4.131, 2.326, 24.583], [6.422, 9.871, 16.943], [9.422, 7.566, 22.644], [4.171, 7.571, 22.623], [8.327, 3.553, 18.791], [0.637, 2.23, 17.36], [8.013, 5.822, 23.128], [0.986, 6.927, 15.538], [8.012, 2.322, 23.127], [0.18, 7.567, 24.222], [6.898, 7.574, 22.832], [5.421, 0.574, 24.215], [4.13, 9.324, 24.579], [-0.227, 7.569, 17.265], [0.182, 4.066, 24.222], [1.642, 0.566, 22.822], [4.17, 4.069, 22.627], [0.3, 9.52, 20.471], [7.149, 5.79, 15.689], [0.37, 4.22, 19.096], [5.422, 4.073, 24.214], [8.83, 8.111, 15.839], [2.626, 0.574, 19.057], [6.57, 5.824, 24.644], [2.843, 2.338, 20.997], [1.644, 4.069, 22.825], [9.385, 9.322, 24.599], [7.068, 9.355, 18.878], [8.283, 3.22, 16.069], [1.332, 2.316, 24.639], [8.208, 9.309, 20.948], [5.422, 7.574, 24.212], [2.918, 5.821, 21.049], [0.176, 2.104, 20.445], [4.291, 7.314, 20.403], [9.864, 3.868, 17.255], [8.343, 0.607, 18.912], [2.762, 2.319, 23.108], [6.573, 2.326, 24.65], [6.894, 0.576, 22.833], [4.005, 4.165, 20.462], [6.57, 9.325, 24.645], [2.76, 5.821, 23.107], [4.072, 0.726, 20.51], [1.642, 7.569, 22.82], [8.012, 9.325, 23.126], [5.978, 8.071, 19.753], [3.32, 7.787, 18.725], [5.556, 3.005, 15.199], [4.169, 0.572, 22.626], [9.39, 2.316, 24.596], [9.42, 0.562, 22.64], [9.522, 7.693, 20.427], [6.905, 2.116, 19.295], [9.37, 5.991, 14.272], [10.213, 8.002, 12.267], [2.567, 2.687, 15.18], [3.927, 0.581, 16.153], [3.304, 8.442, 15.924], [5.825, 10.786, 19.66], [7.349, 7.508, 13.758], [7.867, 2.906, 13.518], [7.056, 3.958, 14.903], [5.646, 0.877, 16.097], [9.415, 0.396, 16.168], [6.037, 2.064, 17.5], [5.079, 4.391, 10.809], [1.018, 9.215, 17.36], [4.76, 5.472, 17.269], [5.979, 0.348, 14.103]]}, "run_times": ["melt and quench of 2 cells with the learned potential PET-MAD, 64 runs (160 atoms): 2,134 to 6,205 s each on 4 vCPUs (AMD EPYC, Intel Xeon).", "r²SCAN relaxation, 126 runs (160 atoms): 122 to 906 s each on 16 vCPUs (AMD EPYC, Intel Xeon).", "HSE06 single point, 4 runs (160 atoms): 405 to 897 s each on 16 vCPUs (AMD EPYC, Intel Xeon)."]}